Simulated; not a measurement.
{"formula": "NbRuSb", "space_group": "F-43m", "property": "orbital make-up of the electronic states", "method": {"name": "r²SCAN, with Löwdin's projections of the states", "program": "our DFT code", "known_error": "In our tests on 61 crystals, our DFT code and VASP agreed within 0.05 eV on a centre and 1 point on a share nine times in ten, but another choice of orbitals often changes a share by 10 to 60% of itself, and typically moves a centre by 0.1 eV, or by 0.3 for an early metal's d and 0.7 for a metal's p."}, "notes": ["Our DFT code projects the states on free atoms' orbitals, made orthogonal by Löwdin's method, and our own script averages over energy, so counts and shares are approximate.", "A shell's centre is the mean energy of the middle 80% of its filled states, over all its element's atoms, and its marks are the means around their 10% and 90% points. Its count includes its share of the bonds, so a formally empty shell has one too.", "Energies are from the valence-band top, and states are counted down to −12 eV, or −17 for Nb 4d, Sb 5s and Sb 5p. A shell may have gaps between its marks, so its centre is a mean and needn't be a level. Weight in a distant band can pull a mark far out, and the centre too.", "The shares of the highest filled and the lowest empty state are means over any states that are degenerate with them. Those within 0.3 eV can differ, since a flatter band nearby can outweigh that state.", "The rest of the states lies in shells that aren't named, such as most elements' outer s, or in no orbital, as between the atoms. Most metals' empty p shells aren't projected on, so their neighbours' counts and shares take in part of that weight.", "These states are calculated without spin–orbit coupling, which would split Sb 5p."], "caution": "The crystal's structure or ground state is in some doubt; see the notes after the results.", "structure": {"cell": {"a": 6.162}, "sites": [["Nb", "4a", 0, 0, 0], ["Ru", "4c", 0.25, 0.25, 0.25], ["Sb", "4b", 0.5, 0.5, 0.5]], "relaxed_in": "r²SCAN", "starting_structure": "a calculated one from the Materials Project"}, "values": {"filled_shells": {"Nb 4d": {"electrons_per_atom": 4.1, "centre_eV": -2.08, "lower_mark_eV": -5.2, "upper_mark_eV": -0.6}, "Ru 4d": {"electrons_per_atom": 7.5, "centre_eV": -2.38, "lower_mark_eV": -4.4, "upper_mark_eV": -0.9}, "Sb 5s": {"electrons_per_atom": 1.4, "centre_eV": -10.06, "lower_mark_eV": -10.6, "upper_mark_eV": -6.7}, "Sb 5p": {"electrons_per_atom": 3.4, "centre_eV": -3.54, "lower_mark_eV": -5.2, "upper_mark_eV": -0.8}}, "shares_within_0.3_eV_of_the_valence_band_top_percent": {"Ru 4d": 50, "Nb 4d": 30, "Sb 5p": 13, "the rest": 7}, "shares_within_0.3_eV_of_the_conduction_band_bottom_percent": {"Nb 4d": 91, "Sb 5p": 4, "Ru 4d": 3, "the rest": 2}, "shares_of_the_highest_filled_state_percent": {"Ru 4d": 54, "Nb 4d": 27, "Sb 5p": 12, "the rest": 7}, "shares_of_the_lowest_empty_state_percent": {"Nb 4d": 98, "the rest": 2}}, "ground_state": {"method": "r²SCAN", "program": "our DFT code", "energy_above_hull_meV_per_atom": 0, "magnetic_order": "none"}, "notes_on_the_results": {"notes": ["The remaining notes are on the crystal's structure and ground state.", "Without spin–orbit coupling, a narrow gap in r²SCAN of a compound of Sb, Te, Hg or Tl can be too wide as well as too narrow."]}, "run_times": {"this_property": ["Our DFT code, r²SCAN single point with density of states (3 atoms, 8×8×8 k-mesh, 16×16×16 k-mesh for the density of states): 6 s on 4 vCPUs (AMD EPYC)."]}}